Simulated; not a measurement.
{"formula": "ZnInSnS4", "space_group": "Imma", "property": "electric field gradients and quadrupole couplings", "method": {"name": "r²SCAN", "program": "dft", "known_error": "In our tests on 74 crystals, 83 quadrupole couplings of various elements lay typically 10% from the measured ones, and within 25% four times in five, though small ones can be far off."}, "notes": ["The gradients are for atoms at rest. Vzz is the tensor's principal value of largest size. A coupling is the size of eQVzz/h, for the isotope's tabulated quadrupole moment Q (Stone, IAEA, INDC(NDS)-0833, 2021). A site's number counts its element's sites in the structure's order.", "Spin–orbit coupling is left out, which can move the gradients at and beside In and Sn. In our tests it moved some heavy elements' by next to nothing, and Bi's in Bi₂Se₃ by over half."], "caution": "Some of these results are doubtful; see the notes after them.", "values": {"sites": {"Zn": {"Vzz_1e21_V_per_m2": 0.5, "asymmetry": 0.15, "isotope": "67Zn", "quadrupole_coupling_size_MHz": 1.47, "highest_NQR_line_MHz": 0.439}, "In": {"Vzz_1e21_V_per_m2": 1.13, "asymmetry": 0.73, "Vzz_axis": "at 77° to its shortest bond (to S)", "isotope": "115In", "quadrupole_coupling_size_MHz": 21.1, "highest_NQR_line_MHz": 3.36}, "Sn": {"Vzz_1e21_V_per_m2": 0.67, "asymmetry": 0.05}, "S1": {"Vzz_1e21_V_per_m2": 5.4, "asymmetry": 0.26, "isotope": "33S", "quadrupole_coupling_size_MHz": 9.06, "highest_NQR_line_MHz": 4.58}, "S2": {"Vzz_1e21_V_per_m2": 4.01, "asymmetry": 0.2, "isotope": "33S", "quadrupole_coupling_size_MHz": 6.73, "highest_NQR_line_MHz": 3.39}}}, "structure": {"cell": {"a": 7.47, "b": 7.651, "c": 10.81}, "sites": [["Zn", "4e", 0, 0.25, 0.6283], ["In", "4a", 0, 0, 0], ["Sn", "4c", 0.25, 0.25, 0.25], ["S", "8h", 0, 0.0011, 0.7558], ["S", "8i", 0.2422, 0.25, 0.0013]], "relaxed_in": "r²SCAN", "starting_structure": "a calculated one from the Alexandria database"}, "ground_state": {"method": "r²SCAN", "program": "dft", "energy_above_hull_meV_per_atom": 87, "magnetic_order": "none"}, "notes_on_the_results": {"notes": ["By Löwdin's projections, In's p orbital along the axis of Vzz holds 0.51 electrons, and the two across it 0.52 each on average. These counts move charge from anions to cations, so they compare only between sites with like neighbours, and to about 0.03 electron. In our tests an imbalance of under 0.2 electron followed the gradient poorly.", "At Zn, Sn, S1 and S2, a coarser mesh of k-points may change the gradient by up to a quarter, or by 0.04 × 10²¹ V/m² where it is small."]}, "run_times": {"this_property": ["r²SCAN single point with electric field gradients, 2 runs (14 atoms): 9 s (300 k-points) and 17 s (576 k-points) on 16 vCPUs (AMD EPYC).", "r²SCAN single point (14 atoms, 300 k-points): 13 s on 16 vCPUs (AMD EPYC).", "Together these used 10 vCPU-minutes."]}}